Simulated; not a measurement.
{"formula": "SrGaTaO5", "space_group": "C2/c", "property": "relaxed structure and formation energy", "method": {"name": "r²SCAN", "program": "dft", "known_error": "On oxides and halides in our tests, it missed measured formation enthalpies by 0.07 eV per atom and volumes by 1% on average. Its competing phases and elements may have used any of our builds. Put on one zero, their energies agreed within 0.13 meV per atom in nine of ten, but about one magnetic run in fifty ended in another state."}, "notes": ["A learned potential took the relaxation's first steps, and DFT finished it. No distortion of lower symmetry was looked for, except any that an order of spins or orbitals brings, so the crystal may be unstable against one.", "The values with spin–orbit coupling rest on a further run, with no atom moved. All the others leave it out.", "The hull is built from a list of measured and predicted phases of these elements, in the same method. Most of those were relaxed by a learned potential and then loosely by DFT, which in a few left the potential's cell as it was.", "In our tests the cohesive energies of 22 transition metals missed by 0.4 eV per atom on average, and a compound carries its elements' errors in proportion.", "A label such as O1 counts that element's sites, in the structure's order.", "Our list of phases has no other structure of this formula, so none was compared.", "In a wide-gap oxide of Ti, V, Nb, Ta, Mo or W, the gap in r²SCAN is typically 0 to 15% below the measured edge of absorption, by our tests."], "values": {"formation_energy_eV_per_atom": -2.947, "energy_above_hull_meV_per_atom": 0, "cohesive_energy_eV_per_atom": 6.3, "band_gap_eV": 4.17, "gap_is_direct": false, "least_direct_gap_eV": 4.23, "density_g_per_cm3": 6.36, "volume_Å3_per_atom": 13.64, "magnetic_order": "none", "formation_energy_with_spin_orbit_eV_per_atom": -2.946, "band_gap_with_spin_orbit_eV": 4.12, "least_direct_gap_with_spin_orbit_eV": 4.19, "dimensions_of_bonding": 3, "is_polar": false, "nearest_neighbours_Å": {"Ga–O": 1.84, "Ta–O": 1.96, "Sr–O": 2.48}, "neighbours": {"Sr": "9 O (7 at 2.48 to 2.70 and 2 at 3.49 Å) and 1 Ga at 3.29 Å [2 more O at 3.75 Å]", "Ga": "4 O at 1.84 Å [GaO₄ tetrahedron, angles 101 to 114°]", "Ta": "6 O (2 at 1.96, 2 at 1.98 and 2 at 2.01 Å) [TaO₆ octahedron]", "O1": "2 Ta at 1.96 Å (146° apart) and 1 Sr at 2.48 Å", "O2": "1 Ga at 1.84 Å, 1 Ta at 2.01 Å (Ga–O–Ta 127°) and 2 Sr at 2.57 and 2.70 Å", "O3": "1 Ga at 1.84 Å, 1 Ta at 1.98 Å (Ga–O–Ta 143°) and 2 Sr at 2.56 and 3.49 Å"}, "shortest_distances_of_other_pairs_Å": {"Ga–Ta": 3.45, "Sr–Ta": 3.56, "Ta–Ta": 3.74}, "lowest_mixture_of_other_formulas": [{"formula": "Sr2Ta2O7", "space_group": "Cmcm", "share_of_atoms": 0.688, "formation_energy_eV_per_atom": -3.331, "structure_is_from": "the Materials Project"}, {"formula": "Ga2O3", "space_group": "C2/m", "share_of_atoms": 0.312, "formation_energy_eV_per_atom": -2.087, "structure_is_from": "the Materials Project"}], "energy_above_that_mixture_meV_per_atom": -5}, "structure": {"cell": {"a": 6.912, "b": 9.239, "c": 7.482, "beta": 113.98}, "sites": [["Sr", "4e", 0, 0.3301, 0.25], ["Ga", "4e", 0, 0.6864, 0.25], ["Ta", "4a", 0, 0, 0], ["O", "4e", 0, 0.062, 0.25], ["O", "8f", 0.0961, 0.2008, 0.5999], ["O", "8f", 0.2003, 0.4402, 0.9129]], "relaxed_in": "r²SCAN", "before_relaxation": {"source": "a calculated one from the Alexandria database", "space_group": "C2/c", "cell": {"a": 7.027, "b": 9.326, "c": 7.581, "beta": 114.54}, "sites": [["Sr", "4e", 0, 0.3286, 0.25], ["Ga", "4e", 0, 0.6861, 0.25], ["Ta", "4a", 0, 0, 0], ["O", "4e", 0, 0.0603, 0.25], ["O", "8f", 0.094, 0.2017, 0.5986], ["O", "8f", 0.2012, 0.4421, 0.9095]]}}, "notes_on_the_results": {"notes": ["Through its 9 O, Sr shares edges with 4 Sr, 3 Ga and 4 Ta, and corners with 2 Ga and 2 Ta. Through its 4 O, Ga shares edges with 3 Sr, and corners with 2 Sr and 4 Ta. Through its 6 O, Ta shares edges with 4 Sr, and corners with 2 Sr, 4 Ga and 2 Ta (Ta–O–Ta 146°).", "The formation energy is relative to fcc Sr (ferromagnetic in r²SCAN, unlike the real metal; the moments lower that metal by about 8 meV per Sr atom), α-Ga, bcc Ta and O₂ molecules.", "The relaxed crystal is itself among the listed phases, one from Alexandria.", "No moments survive from a start with parallel spins.", "The band gap is indirect, from a point near k = (0.3, 0, −0.16) to Γ. At their nearest, the two edges' k-points lie 0.28 Å⁻¹ apart. The least direct gap lies at Γ. Here k is in the reciprocal axes of the conventional cell."]}, "run_times": {"relaxation_and_ground_state": ["The learned potential PET-MAD, first guess at the structure, which DFT may not use (16 atoms): 21 s on 4 vCPUs (AMD EPYC).", "r²SCAN single point (16 atoms, 45 k-points, spin-polarised): 3 s on one H100 GPU.", "r²SCAN single point, 2 runs (16 atoms): 13 s (30 k-points) and 22 s (175 k-points) on 4 vCPUs (Intel Xeon).", "r²SCAN relaxation (16 atoms, 45 k-points, 5 steps): 17 s on 4 vCPUs (Intel Xeon 6975P-C).", "r²SCAN single point with band energies (16 atoms, 45 k-points, bands at 119 k-points): 12 s on 16 vCPUs (AMD EPYC).", "r²SCAN single point with band energies (16 atoms, 45 k-points, bands at 15 k-points): 7 s on 4 vCPUs (AMD EPYC 9R45).", "r²SCAN+SOC single point with band energies (16 atoms, 30 k-points, bands at 12 k-points): 7 s on 16 vCPUs (AMD EPYC).", "Together these used 10 vCPU-minutes and 3 s of an H100."]}}